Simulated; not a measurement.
{"formula": "MgIn", "space_group": "P4/mmm", "property": "Bader charges", "method": {"name": "r²SCAN, with Bader's analysis of the density", "program": "our DFT code", "known_error": "In our tests on over 100 crystals, our DFT code's and VASP's mean charges of an element differed by 0.01 e in the median, and by about 0.3 e at most, in perchlorates, where our DFT code's match a calculation with all the electrons."}, "notes": ["A Bader charge is not an oxidation state: in a salt it's usually smaller, and in an alloy it also counts how the atoms share the space.", "Our own script averages the atoms' charges, and gives any maximum of the density on a bond between two like atoms of a non-metal or metalloid to those atoms.", "Electrons between the atoms, as in an electride, count as an atom's unless the density has a maximum there."], "values": {"mean_charges_e": {"Mg": 1.42, "In": -1.42}, "mean_basin_volumes_Å3": {"Mg": 8.2, "In": 37.1}}, "structure": {"cell": {"a": 3.218, "c": 4.38}, "sites": [["Mg", "1a", 0, 0, 0], ["In", "1d", 0.5, 0.5, 0.5]], "relaxed_in": "r²SCAN", "starting_structure": "a measured one from the Crystallography Open Database"}, "ground_state": {"method": "r²SCAN", "program": "our DFT code", "energy_above_hull_meV_per_atom": 0, "magnetic_order": "none"}, "run_times": {"this_property": ["Our DFT code, r²SCAN single point with Bader charges (2 atoms, 4,500 k-points): 4 s on 4 vCPUs (AMD EPYC)."]}}